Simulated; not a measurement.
{"formula": "WMn2Pd9", "space_group": "P4/mmm", "property": "orbital make-up of the electronic states", "method": {"name": "r²SCAN, with Löwdin's projections of the states", "program": "our DFT code", "known_error": "In our tests on 61 crystals, our DFT code and VASP agreed within 0.05 eV on a centre and 1 point on a share nine times in ten, but another choice of orbitals often changes a share by 10 to 60% of itself, and typically moves a centre by 0.1 eV, or by 0.3 for an early metal's d and 0.7 for a metal's p."}, "notes": ["Our DFT code projects the states on free atoms' orbitals, made orthogonal by Löwdin's method, and our own script averages over energy, so counts and shares are approximate.", "A shell's centre is the mean energy of the middle 80% of its filled states, over all its element's atoms, and its marks are the means around their 10% and 90% points. Its count includes its share of the bonds, so a formally empty shell has one too.", "Energies are from the Fermi level, and states are counted down to −12 eV, or −17 for W 5d. A shell may have gaps between its marks, so its centre is a mean and needn't be a level. Weight in a distant band can pull a mark far out, and the centre too.", "Densities of states are of both spins, and are converged to about 5%, except beside narrow peaks and in dips. Those at the Fermi level are averaged over about 0.1 eV, so beside a steep edge they take in its tail.", "The rest of the states lies in shells that aren't named, such as most elements' outer s, or in no orbital, as between the atoms. Most metals' empty p shells aren't projected on, so their neighbours' counts and shares take in part of that weight.", "These states are calculated without spin–orbit coupling, which would split W 5d.", "The remaining notes are on the crystal's structure and ground state.", "r²SCAN can give a metal moments that are too large, or that the real one lacks, and can choose the wrong order."], "structure": {"cell": {"a": 3.892, "c": 11.808}, "sites": [["W", "1a", 0, 0, 0], ["Mn", "2g", 0, 0, 0.3384], ["Pd", "1c", 0.5, 0.5, 0], ["Pd", "2e", 0, 0.5, 0.5], ["Pd", "2h", 0.5, 0.5, 0.3297], ["Pd", "4i", 0, 0.5, 0.1599]], "relaxed_in": "r²SCAN", "starting_structure": "a calculated one from the Alexandria database"}, "values": {"filled_shells": {"W 5d": {"electrons_per_atom": 4.7, "centre_eV": -3.58, "lower_mark_eV": -5.8, "upper_mark_eV": -0.6}, "Mn 3d": {"electrons_per_atom": 5.4, "centre_eV": -2.96, "lower_mark_eV": -4.6, "upper_mark_eV": -1.2}, "Pd 4d": {"electrons_per_atom": 9.3, "centre_eV": -2.99, "lower_mark_eV": -5.1, "upper_mark_eV": -0.9}}, "states_at_the_fermi_level_per_eV_per_atom": 0.42, "mean_states_per_eV_per_atom_in_ranges_from_the_fermi_level": {"−1.5 to 0 eV": 1.14, "−0.3 to 0 eV": 0.71, "0 to 0.3 eV": 0.4, "0 to 1.5 eV": 0.55}, "shares_at_the_fermi_level_percent": {"Pd 4d": 60, "W 5d": 15, "Mn 3d": 5, "the rest": 19}, "states_at_the_fermi_level_per_eV_per_atom_of_its_element": {"W 5d": 0.77, "Mn 3d": 0.14, "Pd 4d": 0.34}}, "ground_state": {"method": "r²SCAN", "program": "our DFT code", "energy_above_hull_meV_per_atom": 15, "magnetic_order": "antiferromagnetic"}, "notes_on_the_results": {"notes": ["Within 1.5 eV of the Fermi level the density of states, per eV and atom and averaged over about 0.1 eV, is highest (1.53) at the lower end of that range. Within 1.5 eV of the Fermi level it is lowest (0.40) at +0.05 eV."]}, "run_times": {"this_property": ["Our DFT code, r²SCAN single point with density of states (24 atoms, 243 k-points, 867-point k-mesh for the density of states, spin-polarised): 86 s on 16 vCPUs (AMD EPYC)."]}}